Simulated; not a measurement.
{"step": "Mo(C6H6)2* + O* → Mo(C6H6)* + cyclo[CH(O)CHCHCHCHCH]*", "abbreviations": {"C6H6": "benzene, C6H6"}, "face": "Mo(321)", "about": "Part of a network of reactions for the thermal atomic layer deposition of Mo on itself. The slab was cut from the crystal at rev-vdW-DF2's lattice (a = 3.149 Å), and is 8.2 Å thick, with its lowest 45% of atoms held. It has narrow (110) terraces, between close-packed steps. In rev-vdW-DF2's tests of this slab with Cl, CO and an adatom, a finer k-mesh than the energies' moved an energy of adsorption by up to 0.02 eV (0.9%), a wider cell (where the site was the same) by 0.010 eV (0.5%), and more held layers by 0.007 eV (0.4%), where the percentages are of those energies' mean size.", "method": "Plane-wave PAW DFT in our DFT code. rev-vdW-DF2 made the structures and vibrations, from starts that learned potentials proposed, and r²SCAN+rVV10, optB88-vdW and RPBE are single points on those structures. optB88-vdW is close kin to rev-vdW-DF2, so their agreement shows little, and RPBE has no dispersion, so it binds large fragments too weakly. A star marks what is adsorbed. Each fragment is alone in its cell on a clean face, where a film that grows is crowded and rough. Energies are electronic, with no zero-point energy unless they say so. The slab is Mo99, with its lowest 45 atoms held, in a cell of 1.67 nm² by 25 Å, with a dipole correction. Its k-mesh is 2×2 shifted for structures and 2×2 shifted for energies, which are extrapolated from a Gaussian smearing of 0.2 eV. Each energy had a search for lower electronic states. rev-vdW-DF2's also tested for a magnet, and the other methods have spin only where it found one. Wavenumbers are with the slab held still, so by the reduced mass the stretch of a bond to one of its atoms is too low, by up to about half where that atom is much the lighter. Reactants and products are each at their lowest found, and apart, from runs that aren't among those timed here. For a metal complex that any cycle doses, a whole silane, H2, O2, O3 and N2O, that is only among the forms in which it lands from the gas. Atoms count as bonded within 1.22 times the sum of their covalent radii plus 0.1 Å, and hollows of different stacking aren't told apart.", "search": "The learned potential PET-MAD began 64 scans, and refined the lowest, which it also tried at 24 other places. Another learned potential climbed from 32 copies of the lowest tops. A second search began from a low pose of Mo(C6H6)2* that DFT had relaxed. DFT tried 2 of the lowest paths, and a lower one may exist. Moves between sites and conformers are taken to be faster than the step. One calculator jumped between all these structures, which is the likely cause of any warning on its trajectory's energy.", "known_errors": ["Against 15 barriers of small molecules on Ru, Rh, Ir and NiAl, derived from measurements (three are those of functionals that match molecular beams, one of them RPBE), the mean absolute error was 0.41 eV (46% of the mean size) in rev-vdW-DF2, 0.50 (55%) in r²SCAN+rVV10, 0.35 (39%) in optB88-vdW and 0.16 (18%) in RPBE. On average rev-vdW-DF2 put the 7 from the gas 0.56 eV (77%) too low, the 5 splittings on the surface 0.29 eV (31%) too low and the 3 recombinations 0.28 eV (22%) too high. In rev-vdW-DF2, 29 differences between them of over 0.2 eV (0.87 on average) were 58% off, and 86% had the right sign. So rev-vdW-DF2 missed our pass mark (0.2 eV and 25%, with differences under 50% off and 85% right in sign). RPBE met it. Trends between faces are barely tested. No measured case had a halogen, a precursor or a large ligand, or was on Mo or a silicide.", "In all 26 whole reactions that were checked against tabulated enthalpies (of metal halides, carbonyls and RuO₄), all four methods put the way from the gaseous precursor to the film too far uphill, by a mean 1.6 to 1.9 eV a molecule (47% to 57% of the mean size). Their spread doesn't show this error, and how it's shared among the steps is unknown.", "A random 162 steps were searched again on PET-MAD alone, about three times as hard and from another seed. In rev-vdW-DF2 its top was over 0.1 eV lower (about 14% of a typical barrier) in 24, and that much higher in 11. Only 10 of the lower ones were converged saddles that lead to the products, and those were at most 0.5 eV lower.", "As a test of the program alone, VASP made r²SCAN+rVV10 single points on the same structures for 1099 steps of smaller fragments without spin. Its barriers differed from our DFT code's by a mean 0.004 eV (0.6% of their mean size), and by at most 0.03."], "outcome": "On the lowest proposed path DFT couldn't converge this step's saddle, so the barrier is only an estimate, which may be too high or too low. The top is no stationary point: DFT relaxed it with its reacting coordinates held where PET-MAD's path was highest, and with springs on any other bond within the adsorbate that was about to part. Its distances from the slab were held too, as a first relaxation slid away from that point or was otherwise unsound. ", "reaction_energy_eV": {"rev-vdW-DF2": 0.85, "r²SCAN+rVV10": 0.85, "optB88-vdW": 0.9, "RPBE": 0.86, "range": "0.05 eV, 6% of their mean size (0.05 eV without RPBE)", "signs": "agree"}, "in_rev-vdW-DF2": {"apart": {"Mo(C6H6)2*": "Mo to 6 Mo; C to 2 Mo (×4); C to 1 Mo (×5)", "O*": "O to 3 Mo", "Mo(C6H6)*": "Mo to 6 Mo; C to 1 Mo (×2); C to 2 Mo (×4)", "cyclo[CH(O)CHCHCHCHCH]*": "O to 2 Mo; C to 1 Mo (×3); C to 2 Mo (×3)"}, "at_the_top": {"bonds_to_the_slab_Å": {"Mo1–Mo(s)": [2.43, 2.6, 2.73, 2.89, 2.96, 3.0], "C6–Mo(s)": [2.42], "C8–Mo(s)": [2.14], "C10–Mo(s)": [2.32, 2.41], "C14–Mo(s)": [2.28], "C20–Mo(s)": [2.24], "C22–Mo(s)": [2.34, 2.45, 2.57], "H23–Mo(s)": [2.05], "C24–Mo(s)": [2.46, 2.47, 2.59], "H25–Mo(s)": [2.15], "O26–Mo(s)": [2.08, 2.13, 2.3, 2.31]}, "own_bonds_Å": {"C2–C4": 1.4, "C4–C6": 1.44, "C6–C8": 1.44, "C8–C10": 1.47, "C2–C12": 1.41, "C10–C12": 1.47, "Mo1–C14": 2.44, "Mo1–C16": 2.24, "C14–C16": 1.46, "Mo1–C18": 2.62, "C16–C18": 1.4, "C18–C20": 1.43, "C20–C22": 1.48, "C22–H23": 1.15, "C14–C24": 1.5, "C22–C24": 1.52}, "bader_charge_e": -2.62, "bader_charges_e": {"Mo1": 0.25, "C2": -0.07, "C4": -0.06, "C6": -0.18, "C8": -0.19, "C10": -0.28, "C12": 0.09, "C14": -0.28, "C16": -0.18, "C18": -0.09, "C20": -0.21, "C22": -0.34, "C24": -0.33, "O26": -1.05}, "work_function_eV": {"clean": 4.46, "with_it": 3.81}, "d_band_centre_of_the_bonded_atoms_when_clean_eV": -0.19, "largest_move_of_a_slab_atom_Å": 0.17, "wavenumbers_cm-1": "274i 43 59 92 116 136 146 165 166 178 206 224 251 256 296 303 320 368 381 407 453 501 516 541 547 557 558 609 644 650 674 701 750 757 771 838 841 858 860 869 910 921 925 959 966 1012 1013 1033 1066 1083 1088 1091 1115 1120 1172 1231 1260 1270 1285 1318 1342 1359 1376 1414 1441 1446 2404 2517 2833 2850 2936 3001 3039 3052 3053 3064 3067 3083"}}, "notes": ["Whatever has over nine atoms other than H is in a wider cell than the rest. Each energy is taken against its own cell's clean slab."], "doubts": ["Some of these results are doubtful; see the notes after them."], "notes_on_the_results": {"doubts": ["Mo(C6H6)2* has a ring that lies on the slab, and holds its Mo by only one carbon, so it's well on the way to splitting.", "Mo(C6H6)* has a ring that lies on the slab, and holds its Mo by only one carbon, so it's well on the way to splitting."]}, "run_times": ["a search for a fragment's poses with the learned potential PET-MAD (124 atoms): 1,890 s on 16 vCPUs (AMD EPYC).", "a search for a step's saddles with the learned potential PET-MAD, 2 runs (125 atoms): 3,616 to 5,240 s each on 16 vCPUs (AMD EPYC, Intel Xeon).", "rev-vdW-DF2 search for a saddle and its ends in our DFT code, with the learned potential PET-MAD choosing the steps, 2 runs (125 atoms): 6,708 to 7,058 s each on 16 vCPUs (AMD EPYC, Intel Xeon).", "rev-vdW-DF2 relaxation of a slab in our DFT code (99 atoms): 82 s on 16 vCPUs (AMD EPYC).", "rev-vdW-DF2 single point on a slab in our DFT code, with a search for lower electronic states, 3 runs (99 to 125 atoms): 57 to 800 s each on 16 vCPUs (AMD EPYC, Intel Xeon).", "r²SCAN+rVV10 single point on a slab in our DFT code, with a search for lower electronic states, 2 runs (99 to 125 atoms): 197 to 312 s each on 16 vCPUs (AMD EPYC).", "optB88-vdW single point on a slab in our DFT code, with a search for lower electronic states, 2 runs (99 to 125 atoms): 90 to 93 s each on 16 vCPUs (AMD EPYC, Intel Xeon).", "RPBE single point on a slab in our DFT code, with a search for lower electronic states, 2 runs (99 to 125 atoms): 51 to 80 s each on 16 vCPUs (AMD EPYC).", "searches for saddles and their ends with a learned potential, and not DFT (125 atoms): 33 s on one shared H100.", "rev-vdW-DF2 relaxation of a held top in our DFT code, with the learned potential PET-MAD choosing the steps, 2 runs (125 atoms): 161 to 212 s each on 16 vCPUs (AMD EPYC).", "rev-vdW-DF2 force constants of an adsorbate by finite differences in our DFT code, 5 runs (125 atoms): 947 to 1,597 s each on 16 vCPUs (AMD EPYC, Intel Xeon)."]}